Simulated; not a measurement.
{"series": "Wet etching by water, with 3 further water molecules: SiOH with three bridges to a siloxane cage", "what_changes": "the cage", "about": "These values are gathered from the members' own records, and the series may have further members that aren't given here. A pair of members is compared in the methods that have both. The methods disagree on it if two put it in opposite orders, each by more than any stated margin, and it's otherwise too close to tell if one is within that margin. Signs are counted likewise. A percentage is null where the mean size is within the margin. Agreement between methods doesn't show that they're right.", "quantities": [{"quantity": "the free-energy barrier at 25 °C, in kJ/mol, as the largest rise from the separate reactants, their complex or an intermediate", "methods_and_checks": ["Each cluster is a free molecule, whose name gives the bond that breaks after a dash, or as atoms 1 and 2 of its SMILES, and one step's rate isn't a film's etch rate. The functionals' values are def2-TZVPD single points by PySCF 2.15.1, in SMD water unless another continuum is named, on B3LYP-D4's structures, which a learned potential proposed, and with B3LYP-D4's vibrations. Any CCSD(T) is Psi4 1.11's DLPNO, with MP2's correction to the basis limit and ωB97M-V's solvation. The separate reactants are the cluster alone, and the etchant with its waters, each at 1 mol/L but for water, which is pure. Every method's barrier is along the path whose top is the lowest found by ωB97M-V, though it may start from a minimum beside that path, and every method's highest free energy is on that same path, which needn't be the lowest by the other methods. These calculations missed their check against measurements. ωB97M-V's barriers are 13 kJ/mol (17%) off on average for molecules in water, and order 49 of 53 clearly different pairs rightly, but its differences are about as far off as the measured ones are large. Against films' etch rates it's 27 kJ/mol (30%) off for Si, Ge and their compounds, and 44 (54%) too low for metals' oxides. It orders only 24 of 35 clear pairs of films rightly, and wrongly makes nitride faster than silica in dilute HF, and Ge slower than Si in H₂O₂."], "members": [{"member": "Si(OH)–O at a corner of the cage Si₄O₆, whose other corners bear H", "note": "Associative.", "ωB97M-V": 62.5, "PBE0-D3(BJ)": 58.3, "r²SCAN-D4": 50.2, "LC-ωPBE-D3(BJ)": 61.4, "ωB97M-V in C-PCM": 72.0}, {"member": "Si(OH)–O at a corner of the prism Si₆O₉, on the edge between its two triangles, whose other corners bear H", "note": "Associative.", "ωB97M-V": 96.3, "PBE0-D3(BJ)": 94.1, "r²SCAN-D4": 84.1, "LC-ωPBE-D3(BJ)": 94.9, "ωB97M-V in C-PCM": 104.3}, {"member": "Si(OH)–O at a bridgehead of the cage Si(OSiH₂O)₃SiH", "note": "Associative.", "ωB97M-V": 93.5, "PBE0-D3(BJ)": 89.3, "r²SCAN-D4": 79.3, "LC-ωPBE-D3(BJ)": 90.1, "ωB97M-V in C-PCM": 104.6}, {"member": "Si(OH)–O at a corner of the cube Si₈O₁₂, whose other corners bear H", "note": "Associative.", "ωB97M-V": 97.9, "PBE0-D3(BJ)": 97.4, "r²SCAN-D4": 86.6, "LC-ωPBE-D3(BJ)": 96.0, "ωB97M-V in C-PCM": 103.4}], "agreement": {"margin": 4.0, "all methods": {"on_each_member's_sign": {"agree": 4, "disagree": 0}, "on_each_pair's_order": {"agree": 3, "disagree": 0, "too_close_to_tell": 3}}, "PBE0-D3(BJ) against ωB97M-V": {"on_each_member's_sign": {"agree": 4, "disagree": 0}, "on_each_pair's_order": {"agree": 4, "disagree": 0, "too_close_to_tell": 2}, "mean_difference": -2.78, "mean_absolute_difference_as_percent_of_the_mean_size": 3.2, "mean_absolute_difference_in_changes_between_members_as_percent_of_their_mean_size": 12.0}, "r²SCAN-D4 against ωB97M-V": {"on_each_member's_sign": {"agree": 4, "disagree": 0}, "on_each_pair's_order": {"agree": 4, "disagree": 0, "too_close_to_tell": 2}, "mean_difference": -12.5, "mean_absolute_difference_as_percent_of_the_mean_size": 14.3, "mean_absolute_difference_in_changes_between_members_as_percent_of_their_mean_size": 8.1}, "LC-ωPBE-D3(BJ) against ωB97M-V": {"on_each_member's_sign": {"agree": 4, "disagree": 0}, "on_each_pair's_order": {"agree": 4, "disagree": 0, "too_close_to_tell": 2}, "mean_difference": -1.95, "mean_absolute_difference_as_percent_of_the_mean_size": 2.2, "mean_absolute_difference_in_changes_between_members_as_percent_of_their_mean_size": 6.8}, "ωB97M-V in C-PCM against ωB97M-V": {"on_each_member's_sign": {"agree": 4, "disagree": 0}, "on_each_pair's_order": {"agree": 3, "disagree": 0, "too_close_to_tell": 3}, "mean_difference": 8.52, "mean_absolute_difference_as_percent_of_the_mean_size": 9.7, "mean_absolute_difference_in_changes_between_members_as_percent_of_their_mean_size": 16.8}}}, {"quantity": "the path's highest free energy above the separate reactants at 25 °C, in kJ/mol", "methods_and_checks": ["Each cluster is a free molecule, whose name gives the bond that breaks after a dash, or as atoms 1 and 2 of its SMILES, and one step's rate isn't a film's etch rate. The functionals' values are def2-TZVPD single points by PySCF 2.15.1, in SMD water unless another continuum is named, on B3LYP-D4's structures, which a learned potential proposed, and with B3LYP-D4's vibrations. Any CCSD(T) is Psi4 1.11's DLPNO, with MP2's correction to the basis limit and ωB97M-V's solvation. The separate reactants are the cluster alone, and the etchant with its waters, each at 1 mol/L but for water, which is pure. Every method's barrier is along the path whose top is the lowest found by ωB97M-V, though it may start from a minimum beside that path, and every method's highest free energy is on that same path, which needn't be the lowest by the other methods. These calculations missed their check against measurements. ωB97M-V's barriers are 13 kJ/mol (17%) off on average for molecules in water, and order 49 of 53 clearly different pairs rightly, but its differences are about as far off as the measured ones are large. Against films' etch rates it's 27 kJ/mol (30%) off for Si, Ge and their compounds, and 44 (54%) too low for metals' oxides. It orders only 24 of 35 clear pairs of films rightly, and wrongly makes nitride faster than silica in dilute HF, and Ge slower than Si in H₂O₂."], "members": [{"member": "Si(OH)–O at a corner of the cage Si₄O₆, whose other corners bear H", "ωB97M-V": 62.5, "PBE0-D3(BJ)": 58.3, "r²SCAN-D4": 50.2, "LC-ωPBE-D3(BJ)": 61.4, "ωB97M-V in C-PCM": 72.0}, {"member": "Si(OH)–O at a corner of the prism Si₆O₉, on the edge between its two triangles, whose other corners bear H", "ωB97M-V": 96.3, "PBE0-D3(BJ)": 94.1, "r²SCAN-D4": 84.1, "LC-ωPBE-D3(BJ)": 94.9, "ωB97M-V in C-PCM": 104.3}, {"member": "Si(OH)–O at a bridgehead of the cage Si(OSiH₂O)₃SiH", "ωB97M-V": 93.5, "PBE0-D3(BJ)": 89.3, "r²SCAN-D4": 79.3, "LC-ωPBE-D3(BJ)": 90.1, "ωB97M-V in C-PCM": 104.6}, {"member": "Si(OH)–O at a corner of the cube Si₈O₁₂, whose other corners bear H", "ωB97M-V": 97.9, "PBE0-D3(BJ)": 97.4, "r²SCAN-D4": 86.6, "LC-ωPBE-D3(BJ)": 96.0, "ωB97M-V in C-PCM": 103.4}], "agreement": {"margin": 4.0, "all methods": {"on_each_member's_sign": {"agree": 4, "disagree": 0}, "on_each_pair's_order": {"agree": 3, "disagree": 0, "too_close_to_tell": 3}}, "PBE0-D3(BJ) against ωB97M-V": {"on_each_member's_sign": {"agree": 4, "disagree": 0}, "on_each_pair's_order": {"agree": 4, "disagree": 0, "too_close_to_tell": 2}, "mean_difference": -2.78, "mean_absolute_difference_as_percent_of_the_mean_size": 3.2, "mean_absolute_difference_in_changes_between_members_as_percent_of_their_mean_size": 12.0}, "r²SCAN-D4 against ωB97M-V": {"on_each_member's_sign": {"agree": 4, "disagree": 0}, "on_each_pair's_order": {"agree": 4, "disagree": 0, "too_close_to_tell": 2}, "mean_difference": -12.5, "mean_absolute_difference_as_percent_of_the_mean_size": 14.3, "mean_absolute_difference_in_changes_between_members_as_percent_of_their_mean_size": 8.1}, "LC-ωPBE-D3(BJ) against ωB97M-V": {"on_each_member's_sign": {"agree": 4, "disagree": 0}, "on_each_pair's_order": {"agree": 4, "disagree": 0, "too_close_to_tell": 2}, "mean_difference": -1.95, "mean_absolute_difference_as_percent_of_the_mean_size": 2.2, "mean_absolute_difference_in_changes_between_members_as_percent_of_their_mean_size": 6.8}, "ωB97M-V in C-PCM against ωB97M-V": {"on_each_member's_sign": {"agree": 4, "disagree": 0}, "on_each_pair's_order": {"agree": 3, "disagree": 0, "too_close_to_tell": 3}, "mean_difference": 8.52, "mean_absolute_difference_as_percent_of_the_mean_size": 9.7, "mean_absolute_difference_in_changes_between_members_as_percent_of_their_mean_size": 16.8}}}, {"quantity": "the free energy of the whole reaction with the neutral reagent, between separate molecules with no explicit water at 25 °C, in kJ/mol", "methods_and_checks": ["Each cluster is a free molecule, whose name gives the bond that breaks after a dash, or as atoms 1 and 2 of its SMILES, and one step's rate isn't a film's etch rate. The functionals' values are def2-TZVPD single points by PySCF 2.15.1, in SMD water unless another continuum is named, on B3LYP-D4's structures, which a learned potential proposed, and with B3LYP-D4's vibrations. Any CCSD(T) is Psi4 1.11's DLPNO, with MP2's correction to the basis limit and ωB97M-V's solvation. The separate reactants are the cluster alone, and the etchant with its waters, each at 1 mol/L but for water, which is pure.", "Against eight measured equilibria, ωB97M-V's net reactions are 28 kJ/mol (109%) too favourable for the four in which HF replaces a borate's OH, and 6 (47%) off on average for the rest."], "members": [{"member": "Si(OH)–O at a corner of the cage Si₄O₆, whose other corners bear H", "ωB97M-V": -45.3, "PBE0-D3(BJ)": -48.8, "r²SCAN-D4": -52.0, "LC-ωPBE-D3(BJ)": -43.7, "CCSD(T)": -46.7, "ωB97M-V in C-PCM": -47.3}, {"member": "Si(OH)–O at a corner of the prism Si₆O₉, on the edge between its two triangles, whose other corners bear H", "ωB97M-V": 13.6, "PBE0-D3(BJ)": 9.9, "r²SCAN-D4": 8.2, "LC-ωPBE-D3(BJ)": 16.9, "CCSD(T)": 13.3, "ωB97M-V in C-PCM": 13.8}, {"member": "Si(OH)–O at a bridgehead of the cage Si(OSiH₂O)₃SiH", "ωB97M-V": 17.4, "PBE0-D3(BJ)": 15.2, "r²SCAN-D4": 13.5, "LC-ωPBE-D3(BJ)": 19.3, "CCSD(T)": 20.2, "ωB97M-V in C-PCM": 17.1}, {"member": "Si(OH)–O at a corner of the cube Si₈O₁₂, whose other corners bear H", "ωB97M-V": 22.9, "PBE0-D3(BJ)": 20.4, "r²SCAN-D4": 18.2, "LC-ωPBE-D3(BJ)": 25.1, "ωB97M-V in C-PCM": 21.6}], "agreement": {"margin": 4.0, "all methods": {"on_each_member's_sign": {"agree": 4, "disagree": 0}, "on_each_pair's_order": {"agree": 5, "disagree": 0, "too_close_to_tell": 1}}, "PBE0-D3(BJ) against ωB97M-V": {"on_each_member's_sign": {"agree": 4, "disagree": 0}, "on_each_pair's_order": {"agree": 5, "disagree": 0, "too_close_to_tell": 1}, "mean_difference": -2.97, "mean_absolute_difference_as_percent_of_the_mean_size": 12.0, "mean_absolute_difference_in_changes_between_members_as_percent_of_their_mean_size": 2.6}, "r²SCAN-D4 against ωB97M-V": {"on_each_member's_sign": {"agree": 4, "disagree": 0}, "on_each_pair's_order": {"agree": 5, "disagree": 0, "too_close_to_tell": 1}, "mean_difference": -5.18, "mean_absolute_difference_as_percent_of_the_mean_size": 20.9, "mean_absolute_difference_in_changes_between_members_as_percent_of_their_mean_size": 4.4}, "LC-ωPBE-D3(BJ) against ωB97M-V": {"on_each_member's_sign": {"agree": 4, "disagree": 0}, "on_each_pair's_order": {"agree": 5, "disagree": 0, "too_close_to_tell": 1}, "mean_difference": 2.25, "mean_absolute_difference_as_percent_of_the_mean_size": 9.1, "mean_absolute_difference_in_changes_between_members_as_percent_of_their_mean_size": 2.6}, "ωB97M-V in C-PCM against ωB97M-V": {"on_each_member's_sign": {"agree": 4, "disagree": 0}, "on_each_pair's_order": {"agree": 5, "disagree": 0, "too_close_to_tell": 1}, "mean_difference": -0.85, "mean_absolute_difference_as_percent_of_the_mean_size": 3.8, "mean_absolute_difference_in_changes_between_members_as_percent_of_their_mean_size": 3.6}, "CCSD(T) against ωB97M-V": {"on_each_member's_sign": {"agree": 3, "disagree": 0}, "on_each_pair's_order": {"agree": 2, "disagree": 0, "too_close_to_tell": 1}, "mean_difference": 0.367, "mean_absolute_difference_as_percent_of_the_mean_size": 5.9, "mean_absolute_difference_in_changes_between_members_as_percent_of_their_mean_size": 6.7}}}]}